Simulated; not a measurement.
{"formula": "RbFeInF6", "space_group": "C2", "property": "refractive index and optical absorption", "method": {"name": "r²SCAN+U by independent particles, moved to HSE06's gap, without excitons, local fields, phonons or spin–orbit coupling", "program": "dft", "known_error": "We have no test on magnets, and in our tests on 54 other crystals with direct gaps over 1.2 eV, it missed the refractive index measured below the gap by 3% on average."}, "notes": ["In a magnet one shift for all transitions is crude, and those within an ion's own shell, which colour many such crystals, are missing.", "Spin–orbit coupling, which is left out, may change the gap and this spectrum.", "The onsets share the error of HSE06's gap. In our tests on 44 magnetic insulators of 3d metals, HSE06 missed the measured gap, mostly an edge of absorption, by 0.7 eV on average, and was usually too wide.", "The remaining notes are on the crystal's structure and ground state.", "The crystal's structure is within 0.1 Å of space group P312.", "In our tests on five chlorides and bromides, the gap in r²SCAN with a U was up to 1.5 eV too narrow. We have tested no fluoride, whose gap may be several eV too narrow.", "r²SCAN+U can choose the wrong magnetic order, or give one to a crystal that really has none.", "With a U, an order of the d orbitals can distort a crystal far more than it really does."], "caution": "Some of these results are doubtful; see the notes after them.", "values": {"refractive_index_at_long_wavelengths": 1.43, "electronic_permittivity": 2.04, "refractive_index_at_589_nm": 1.44, "refractive_index_at_589_nm_by_polarisation": {"at 3° from c": 1.43, "along b": 1.44, "nearly perpendicular to the bc plane": 1.44}, "birefringence_at_long_wavelengths": 0.016, "birefringence_at_589_nm": 0.018, "abbe_number": 62, "onset_of_direct_absorption_at_1_per_μm_eV": 6.02, "onset_above_band_gap_eV": 3.23, "onset_of_direct_absorption_at_10_per_μm_eV": 7.57, "direct_absorption_at_589_nm_per_μm": 0, "efficiency_of_an_ideal_solar_cell_0.5_μm_thick_by_direct_absorption_percent": 0.3}, "structure": {"cell": {"a": 5.596, "b": 9.782, "c": 5.957, "beta": 90.05}, "sites": [["Rb", "2a", 0, 0, 0], ["Fe", "2b", 0, 0.6662, 0.5], ["In", "2b", 0, 0.333, 0.5], ["F", "4c", 0.1178, 0.5008, 0.6875], ["F", "4c", 0.1845, 0.8121, 0.6843], ["F", "4c", 0.187, 0.1929, 0.6944]], "relaxed_in": "r²SCAN+U (U = 2.5 eV on Fe)", "starting_structure": "a calculated one from the Alexandria database"}, "ground_state": {"method": "r²SCAN+U", "program": "dft", "energy_above_hull_meV_per_atom": 36, "magnetic_order": "ferromagnetic", "kind_of_order_is_decided_in_this_method": false}, "notes_on_the_results": {"notes": ["Every transition is moved up by 0.58 eV, which makes the least direct gap 2.93 eV, as in HSE06. The band gap in HSE06 is 2.78 eV, and without a phonon or the flip of a spin nothing is absorbed between the two.", "The transition across r²SCAN+U's least direct gap, at Γ, is forbidden or nearly so: its Kane energy 2|p|²/m is under 0.01 eV. No transition at that point up to 3.0 eV higher has a mean Kane energy of 1 eV.", "Direct absorption that is under 1 per μm, but can still matter in a thick piece, begins at the least direct gap of 2.93 eV.", "Some polarisation reaches 1 per μm at 4.41 eV, but from 4.52 to 5.78 eV none does, and only at 6.44 eV do they all. The first polarisation lies at 4° from a and the last along c, 87° apart. In between, the strongest absorption falls back to 0.00 per μm, at 4.66 eV.", "Up to 10 eV, the mean ε₂, smoothed by 0.1 eV, has a peak of 1.5 at 8.6 eV.", "Sunlight (AM1.5G) offers 3.2 mA/cm² above the band gap of 2.78 eV, of which a film 500 nm thick on a mirror, with no reflection at its front, absorbs 0.1 by direct transitions. With only the radiative loss of a perfect absorber with that gap, a film's efficiency would be 0.3%.", "A weaker band lies below the main absorption, and the onset at 1 per μm may be either's.", "The remaining notes are on the crystal's structure and ground state.", "The crystal's relaxation began in space group P312 with 9 atoms in the primitive cell, and didn't keep that symmetry.", "The magnetic order is undecided, since the lowest states are too close to rank with confidence.", "The gap depends on the order: in r²SCAN+U and on the same k-points, another state, with opposed spins and no net moment, has a gap that is 0.07 eV wider."]}, "run_times": {"this_property": ["HSE06 single point with band energies (9 atoms, 45 k-points, bands at 6 k-points, spin-polarised): 47 s on 16 vCPUs (Intel Xeon).", "r²SCAN+U single point with independent-particle optics (9 atoms, 240 k-points, 80 bands, k·p interpolation between the k-points, spin-polarised): 52 s on 16 vCPUs (Intel Xeon).", "r²SCAN+U single point with independent-particle optics (9 atoms, 240 k-points, 1 k-point for the optics, 20 empty bands, spin-polarised): 67 s on 16 vCPUs (Intel Xeon).", "Together these used 44 vCPU-minutes."]}}